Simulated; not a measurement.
{"formula": "Ca3Zn4Si4", "space_group": "Immm", "property": "relaxed structure and formation energy", "method": {"name": "r²SCAN", "program": "dft", "known_error": "On alloys and other crystals with few anions or none in our tests, it missed measured formation enthalpies by 0.05 eV per atom and volumes by 1.5% on average. Its competing phases and elements may have used any of our builds. Put on one zero, their energies agreed within 0.13 meV per atom in nine of ten, but about one magnetic run in fifty ended in another state."}, "notes": ["A learned potential took the relaxation's first steps, and DFT finished it. No distortion of lower symmetry was looked for, except any that an order of spins or orbitals brings, so the crystal may be unstable against one.", "The hull is built from a list of measured and predicted phases of these elements, in the same method. Most of those were relaxed by a learned potential and then loosely by DFT, which in a few left the potential's cell as it was.", "The states at the Fermi level are averaged over about 0.1 eV.", "A label such as Ca1 counts that element's sites, in the structure's order.", "The formation energy is relative to fcc Ca, hcp Zn and diamond Si."], "structure": {"cell": {"a": 4.405, "b": 6.622, "c": 14.076}, "sites": [["Ca", "2a", 0, 0, 0], ["Ca", "4j", 0.5, 0, 0.3744], ["Zn", "8l", 0, 0.3068, 0.3337], ["Si", "4h", 0, 0.1796, 0.5], ["Si", "4i", 0, 0, 0.2188]], "relaxed_in": "r²SCAN", "before_relaxation": {"source": "a calculated one from the Alexandria database", "space_group": "Immm", "cell": {"a": 4.429, "b": 6.663, "c": 14.174}, "sites": [["Ca", "2a", 0, 0, 0], ["Ca", "4j", 0.5, 0, 0.3752], ["Zn", "8l", 0, 0.3059, 0.3334], ["Si", "4h", 0, 0.1798, 0.5], ["Si", "4i", 0, 0, 0.2182]]}}, "values": {"formation_energy_eV_per_atom": -0.408, "energy_above_hull_meV_per_atom": 41, "cohesive_energy_eV_per_atom": 3.21, "band_gap_eV": 0.0, "states_at_fermi_level_per_eV_per_atom": 0.14, "unenhanced_sommerfeld_coefficient_mJ_per_K2_per_mol_of_atoms": 0.34, "density_g_per_cm3": 4.0, "volume_Å3_per_atom": 18.66, "magnetic_order": "none", "dimensions_of_bonding": 3, "is_polar": false, "nearest_neighbours_Å": {"Si–Si": 2.38, "Zn–Si": 2.49, "Ca–Zn": 3.05, "Ca–Si": 3.06}, "neighbours": {"Ca1": "6 Si (4 at 3.06 and 2 at 3.08 Å), 8 Zn at 3.46 Å and 4 Ca at 3.75 Å", "Ca2": "6 Zn (4 at 3.05 and 2 at 3.20 Å), 8 Si (4 at 3.06, 2 at 3.11 and 2 at 3.56 Å) and 3 Ca (1 at 3.54 and 2 at 3.75 Å)", "Zn": "4 Si (1 at 2.49, 1 at 2.60 and 2 at 2.65 Å), 1 Zn at 2.56 Å and 5 Ca (2 at 3.05, 1 at 3.20 and 2 at 3.46 Å) [2 more Zn at 3.31 Å]", "Si1": "1 Si at 2.38 Å, 2 Zn at 2.49 Å and 6 Ca at 3.06 Å", "Si2": "6 Zn (2 at 2.60 and 4 at 2.65 Å) and 5 Ca (1 at 3.08, 2 at 3.11 and 2 at 3.56 Å)"}, "lowest_mixture_of_other_formulas": [{"formula": "Ca2Zn5Si3", "space_group": "P4mm", "share_of_atoms": 0.455, "formation_energy_eV_per_atom": -0.361, "structure_is_by_analogy": true}, {"formula": "Ca3Zn2Si4", "space_group": "P-62m", "share_of_atoms": 0.409, "formation_energy_eV_per_atom": -0.519, "structure_is_from": "our own calculations"}, {"formula": "CaZnSi", "space_group": "P6_3/mmc", "share_of_atoms": 0.136, "formation_energy_eV_per_atom": -0.53, "structure_is_from": "the Materials Project"}], "energy_above_that_mixture_meV_per_atom": 41}, "notes_on_the_results": {"notes": ["Another structure of this formula, one from OQMD in space group Immm too but with its atoms arranged differently, lies 37 meV per atom below the crystal. That structure has a formation energy of −0.445 eV per atom and 19.5 Å³ per atom, and is listed with 11 atoms in its primitive cell. On its own mesh of k-points, that structure's gap is zero in r²SCAN.", "No lower state came from starting with parallel spins.", "It has no gap, as the valence and conduction bands overlap, by at least 0.54 eV."]}, "run_times": {"relaxation_and_ground_state": ["The learned potential PET-MAD, first guess at the structure, which DFT may not use (11 atoms): 9 s on 4 vCPUs (AMD EPYC).", "r²SCAN single point, 4 runs (11 atoms): from 10 s (160 k-points, light settings) to 22 s (48 k-points, spin-polarised) on 4 vCPUs (Intel Xeon), summing to 63 s.", "r²SCAN single point (11 atoms, 480 k-points): 6 s on 16 vCPUs (AMD EPYC).", "r²SCAN relaxation (11 atoms, 96 k-points, 6 steps): 24 s on 4 vCPUs (Intel Xeon).", "r²SCAN relaxation (11 atoms, 192 k-points, 3 steps): 7 s on 16 vCPUs (Intel Xeon).", "r²SCAN single point with band energies, 2 runs (11 atoms, 240 k-points): 14 s (bands at 600 k-points) and 17 s (bands at 193 k-points) on 16 vCPUs.", "r²SCAN single point with band energies, 2 runs (11 atoms, 240 k-points): 23 s (bands at 21 k-points) and 38 s (bands at 47 k-points) on 4 vCPUs (Intel Xeon).", "Together these used 22 vCPU-minutes."]}}